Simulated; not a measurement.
{"formula": "CsMnSn3O8", "space_group": "P1", "property": "Bader charges", "method": {"name": "r²SCAN+U (U = 1.7 eV on Mn), with Bader's analysis of the density", "program": "our DFT code", "known_error": "In our tests on over 100 crystals, our DFT code's and VASP's mean charges of an element differed by 0.01 e in the median, and by about 0.3 e at most, in perchlorates, where our DFT code's match a calculation with all the electrons."}, "notes": ["Sites are numbered by element in the order of the structure's list, and are given only where an element's atoms differ by 0.05 e or more.", "A Bader charge is not an oxidation state: in a salt it's usually smaller, and in an alloy it also counts how the atoms share the space.", "Our own script averages the atoms' charges, and gives any maximum of the density on a bond between two like atoms of a non-metal or metalloid to those atoms.", "The values leave out spin–orbit coupling.", "The remaining notes are on the crystal's structure and ground state.", "In our tests on oxides, the gap in r²SCAN with a U missed measured ones by 0.5 eV on average, and was about as often too wide as too narrow.", "r²SCAN+U can choose the wrong magnetic order, or give one to a crystal that really has none."], "structure": {"cell": {"a": 3.224, "b": 7.513, "c": 7.601, "alpha": 87.73, "beta": 79.75, "gamma": 78.7}, "sites": [["Cs", "1a", 0, 0, 0], ["Mn", "1a", 0.3583, 0.5158, 0.8158], ["Sn", "1a", 0.1796, 0.1986, 0.5174], ["Sn", "1a", 0.6724, 0.4942, 0.1719], ["Sn", "1a", 0.865, 0.8143, 0.4953], ["O", "1a", 0.0142, 0.3866, 0.7058], ["O", "1a", 0.0511, 0.6301, 0.2923], ["O", "1a", 0.2868, 0.3668, 0.0455], ["O", "1a", 0.3553, 0.9553, 0.368], ["O", "1a", 0.3581, 0.7059, 0.6268], ["O", "1a", 0.6581, 0.6469, 0.9456], ["O", "1a", 0.6927, 0.2992, 0.3695], ["O", "1a", 0.6929, 0.0574, 0.6403]], "relaxed_in": "r²SCAN+U (U = 1.7 eV on Mn)", "starting_structure": "a guess, made by putting other elements into another crystal's structure, and relaxing or resizing it with learned potentials"}, "values": {"mean_charges_e": {"Cs": 0.87, "Mn": 1.85, "Sn": 2.55, "O": -1.3}, "charges_of_unlike_sites_e": {"O1": -1.28, "O2": -1.32, "O3": -1.29, "O4": -1.31, "O5": -1.28, "O6": -1.25, "O7": -1.31, "O8": -1.32}, "mean_basin_volumes_Å3": {"Cs": 28.9, "Mn": 8.3, "Sn": 10.3, "O": 13.7}}, "ground_state": {"method": "r²SCAN+U", "program": "our DFT code", "energy_above_hull_meV_per_atom": 0, "magnetic_order": "antiferromagnetic"}, "run_times": {"this_property": ["Our DFT code, r²SCAN+U single point with Bader charges (26 atoms, 120 k-points, spin-polarised): 1.9 min on 16 vCPUs (Intel Xeon)."]}}